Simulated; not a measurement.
{"formula": "ReTe2Cl12", "space_group": "P-1", "property": "effective masses", "method": {"name": "r²SCAN+rVV10 without spin–orbit coupling or phonons, as the bare bands' conductivity masses, averaged over each edge's carriers at 300 K", "program": "The DFT code and BoltzTraP2 26.3.1"}, "notes": ["A carrier's mass is the harmonic mean over directions.", "The distance to the next band is the least at one k-point, among the states within 0.1 eV of the edge.", "Spin–orbit coupling on its heavy atoms can change the masses markedly.", "The moments are held in their order, which a real crystal may have lost at 300 K. Another order, even of nearly the same energy, can halve or double a heavy mass.", "Values are capped at 50 mₑ. A heavier mass is only rough, and the interpolation's noise can make it far too light.", "The remaining notes are on the crystal's structure and ground state.", "Without a U, the gap in r²SCAN+rVV10 of a compound with moments on an open d shell can be several times too narrow.", "With spin–orbit coupling a gap in r²SCAN+rVV10 is usually too narrow, so it needn't be nearer the real one than the gap without.", "The magnetic orders were compared without spin–orbit coupling, which is strong on Re, and can change which is lowest.", "r²SCAN+rVV10 can choose the wrong magnetic order, or give one to a crystal that really has none."], "caution": "Some of these results are doubtful; see the notes after them.", "structure": {"cell": {"a": 6.472, "b": 6.933, "c": 10.589, "alpha": 71.52, "beta": 88.54, "gamma": 64.7}, "sites": [["Re", "1a", 0, 0, 0], ["Te", "2i", 0.2578, 0.5034, 0.75], ["Cl", "2i", -0.0026, 0.2408, 0.7845], ["Cl", "2i", 0.0283, 0.2646, 0.4342], ["Cl", "2i", 0.0789, 0.2218, 0.1018], ["Cl", "2i", 0.3989, 0.7818, 0.0104], ["Cl", "2i", 0.4383, 0.7429, 0.6941], ["Cl", "2i", 0.4897, 0.2633, 0.6387]], "relaxed_in": "r²SCAN+rVV10", "starting_structure": "a calculated one from the Materials Project"}, "values": {"electron_mass_mₑ": 4.6, "electron_masses_by_direction_mₑ": {"at 6° from a": 1.9, "at 26° from the normal to the ac plane": 8.8, "at 12° from [1−1−1]": "over 50"}, "electron_density_of_states_mass_mₑ": 5.3, "effective_density_of_conduction_states_at_300_K_per_cm3": 3.1e+20, "distance_to_the_next_conduction_band_of_its_spin_eV": 0.05, "hole_mass_mₑ": 6.7, "hole_masses_by_direction_mₑ": {"along a": 2.3, "at 29° from [011]": "over 50", "at 19° from the normal to the ab plane": "over 50"}, "hole_density_of_states_mass_mₑ": 6.7, "effective_density_of_valence_states_at_300_K_per_cm3": 4.3e+20, "distance_to_the_next_valence_band_of_its_spin_eV": 0.05}, "ground_state": {"method": "r²SCAN+rVV10", "program": "dft", "energy_above_hull_meV_per_atom": 0, "magnetic_order": "antiferromagnetic"}, "notes_on_the_results": {"notes": ["Electrons: 1.88 mₑ at 6° from a, 8.81 at 26° from the normal to the ac plane and 94 at 12° from [1−1−1], with a harmonic mean of 4.58. Their density-of-states mass, with all bands and valleys, is 5.34 mₑ. At the edge's own wavevector, the next band of its spin lies 0.16 eV higher. Among the states within 0.1 eV of the edge, that vertical distance falls to about 0.05 eV.", "Holes: 2.33 mₑ along a, 89 at 29° from [011] and 130 at 19° from the normal to the ab plane, with a harmonic mean of 6.70. Their density-of-states mass, with all bands and valleys, is 6.70 mₑ. At the edge's own wavevector, the next band of its spin lies 0.13 eV lower. Among the states within 0.1 eV of the edge, that vertical distance falls to about 0.05 eV.", "The magnetic cell is twice as large as the crystal's primitive cell. That folds the bands, so the next band can be the same one, brought from another wavevector.", "The remaining notes are on the crystal's structure and ground state.", "The ground state's band edges weren't searched for again with spin–orbit coupling, so its gap with that may be too wide."], "on_the_method": {"known_error": "We have no test on magnets or on crystals of molecules or on bands as narrow as its electrons' and holes', whose masses depend strongly on the functional, and whose real carriers often hop as small polarons."}}, "run_times": {"this_property": ["r²SCAN+rVV10 single point with band energies, 4 runs (30 atoms, 54 k-points, spin-polarised): from 45 s (bands at 37 k-points) to 2.8 min (bands at 320 k-points) on 16 vCPUs (AMD EPYC), summing to 7.9 min.", "BoltzTraP2, band interpolation and Boltzmann transport (30 atoms, 12 bands, 286 irreducible k-points): 5 s on 4 vCPUs (AMD EPYC).", "Together these used 2.1 vCPU-hours."]}}